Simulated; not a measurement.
{"formula": "Pb2UO2(TeO3)3", "space_group": "P2_1/c", "property": "orbital make-up of the electronic states", "method": {"name": "r²SCAN, with Löwdin's projections of the states", "program": "our DFT code", "known_error": "In our tests on 61 crystals, our DFT code and VASP agreed within 0.05 eV on a centre and 1 point on a share nine times in ten, but another choice of orbitals often changes a share by 10 to 60% of itself, and typically moves a centre by 0.1 eV, or by 0.3 for an early metal's d and 0.7 for a metal's p."}, "notes": ["Our DFT code projects the states on free atoms' orbitals, made orthogonal by Löwdin's method, and our own script averages over energy, so counts and shares are approximate.", "A shell's centre is the mean energy of the middle 80% of its filled states, over all its element's atoms, and its marks are the means around their 10% and 90% points. Its count includes its share of the bonds, so a formally empty shell has one too.", "What a shell has below the lowest energy that is counted, as in the 2s bands of N, O and F, is left out, so its count can be short.", "Energies are from the valence-band top, and states are counted down to −12 eV, or −17 for Pb 6s and Te 5s. A shell may have gaps between its marks, so its centre is a mean and needn't be a level. Weight in a distant band can pull a mark far out, and the centre too.", "In reality the 5f states of U are much changed by spin–orbit coupling and by correlation, which are left out, so their figures are only a rough guide.", "The shares of the highest filled and the lowest empty state are means over any states that are degenerate with them. Those within 0.3 eV can differ, since a flatter band nearby can outweigh that state.", "The rest of the states lies in shells that aren't named, such as most elements' outer s, or in no orbital, as between the atoms. Most metals' empty p shells aren't projected on, so their neighbours' counts and shares take in part of that weight.", "The d shell of U is wide enough to take in part of the neighbours' states, so its weight in the filled states can be too high.", "These states are calculated without spin–orbit coupling, which would split Pb 6p and Te 5p.", "The remaining notes are on the crystal's structure and ground state.", "Where empty 5f levels set the gap, that in r²SCAN can be far narrower than a hybrid functional's, and we haven't tested it against measurement.", "With spin–orbit coupling a gap in r²SCAN is usually too narrow, so it needn't be nearer the real one than the gap without."], "caution": "The crystal's structure or ground state is in some doubt; see the notes after the results.", "structure": {"cell": {"a": 7.05, "b": 13.52, "c": 13.414, "beta": 120.1}, "sites": [["Pb", "4e", 0.1537, 0.0556, 0.4331], ["Pb", "4e", 0.1967, 0.0068, 0.9387], ["U", "4e", 0.1332, 0.2191, 0.7423], ["Te", "4e", 0.1682, 0.7419, 0.5733], ["Te", "4e", 0.4821, 0.5179, 0.7588], ["Te", "4e", 0.4803, 0.7371, 0.4128], ["O", "4e", 0.0098, 0.0972, 0.7296], ["O", "4e", 0.058, 0.7224, 0.1748], ["O", "4e", 0.079, 0.6079, 0.5522], ["O", "4e", 0.0846, 0.1987, 0.5498], ["O", "4e", 0.2072, 0.7117, 0.4067], ["O", "4e", 0.2572, 0.1591, 0.2606], ["O", "4e", 0.2495, 0.5245, 0.1156], ["O", "4e", 0.3506, 0.1769, 0.9402], ["O", "4e", 0.4378, 0.1482, 0.7552], ["O", "4e", 0.4992, 0.6309, 0.9573], ["O", "4e", 0.5011, 0.0341, 0.1333]], "relaxed_in": "r²SCAN", "starting_structure": "a measured one from the Crystallography Open Database"}, "values": {"filled_shells": {"Pb 6s": {"electrons_per_atom": 1.9, "centre_eV": -5.23, "lower_mark_eV": -7.2, "upper_mark_eV": -0.5}, "Pb 6p": {"electrons_per_atom": 0.9, "centre_eV": -2.99, "lower_mark_eV": -5.3, "upper_mark_eV": -0.9}, "U 6d": {"electrons_per_atom": 1.7, "centre_eV": -3.81, "lower_mark_eV": -5.9, "upper_mark_eV": -2.0}, "U 5f": {"electrons_per_atom": 2.5, "centre_eV": -2.18, "lower_mark_eV": -3.9, "upper_mark_eV": -0.7}, "Te 5s": {"electrons_per_atom": 1.4, "centre_eV": -7.92, "lower_mark_eV": -9.8, "upper_mark_eV": -0.7}, "Te 5p": {"electrons_per_atom": 1.9, "centre_eV": -3.94, "lower_mark_eV": -5.6, "upper_mark_eV": -0.9}, "O 2p": {"electrons_per_atom": 4.8, "centre_eV": -2.5, "lower_mark_eV": -5.4, "upper_mark_eV": -0.7}}, "shares_within_0.3_eV_of_the_valence_band_top_percent": {"O 2p": 68, "Te 5p": 8, "Pb 6s": 8, "Te 5s": 7, "U 5f": 3, "Pb 6p": 2, "U 6d": 1, "the rest": 3}, "shares_within_0.3_eV_of_the_conduction_band_bottom_percent": {"U 5f": 95, "O 2p": 3, "Te 5p": 1, "the rest": 1}, "shares_of_the_highest_filled_state_percent": {"O 2p": 65, "Pb 6s": 15, "Te 5p": 5, "Te 5s": 5, "U 5f": 4, "Pb 6p": 2, "the rest": 3}, "shares_of_the_lowest_empty_state_percent": {"U 5f": 96, "O 2p": 2, "Te 5p": 1, "the rest": 1}}, "ground_state": {"method": "r²SCAN", "program": "our DFT code", "energy_above_hull_meV_per_atom": 0, "magnetic_order": "none"}, "notes_on_the_results": {"notes": ["The remaining notes are on the crystal's structure and ground state.", "The ground state's band edges weren't searched for again with spin–orbit coupling, so its gap with that may be too wide."]}, "run_times": {"this_property": ["Our DFT code, r²SCAN single point with density of states (68 atoms, 36 k-points, 160-point k-mesh for the density of states): 10 min on 16 vCPUs (Intel Xeon)."]}}